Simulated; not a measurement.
{"formula": "FeGa(BO3)2", "space_group": "R-3", "property": "band gap", "method": {"name": "HSE06, without phonons or spin–orbit coupling", "program": "dft", "known_error": "In our tests on 44 magnetic insulators of 3d metals, HSE06 missed the measured gap, mostly an edge of absorption, by 0.7 eV on average, and was usually too wide."}, "notes": ["Whether the gap is direct is judged in the zone of the magnetic cell, which is twice as large as the crystal's primitive cell and folds its bands.", "Excitations within a partly filled d shell can absorb light far below this gap.", "The remaining notes are on the crystal's structure and ground state.", "r²SCAN+U can choose the wrong magnetic order, or give one to a crystal that really has none."], "structure": {"cell": {"a": 4.605, "c": 14.382}, "sites": [["Fe", "3a", 0, 0, 0], ["Ga", "3b", 0, 0, 0.5], ["B", "6c", 0, 0, 0.248], ["O", "18f", 0.0046, 0.3012, 0.2486]], "relaxed_in": "r²SCAN+U (U = 2.5 eV on Fe)", "starting_structure": "a calculated one from the Alexandria database"}, "values": {"band_gap_eV": 3.7, "gap_type": "direct", "least_direct_gap_eV": 3.7, "sizes_of_the_largest_moments_within_atomic_spheres_μB": {"Fe": 4.13}}, "ground_state": {"method": "r²SCAN+U", "program": "dft", "energy_above_hull_meV_per_atom": 5, "band_gap_eV": 2.6, "magnetic_order": "antiferromagnetic"}, "run_times": {"this_property": ["HSE06 single point with band energies (20 atoms, 48 k-points, bands at 5 k-points, spin-polarised): 46 s on 16 vCPUs (AMD EPYC)."]}}